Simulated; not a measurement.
{"formula": "Ag6IF12", "space_group": "R-3", "property": "band gap", "method": {"name": "HSE06, without phonons or spin–orbit coupling", "program": "dft", "known_error": "In our tests HSE06 and r²SCAN disagreed on which magnets are half-metals, as on Co₂MnSi and Co₂FeSi, and we have no test of one spin's gap against measurement."}, "notes": ["HSE06 exaggerates a metal's splitting of the spins, and can make a half-metal of one that really has no such gap, or no moments.", "The calculation keeps the crystal's symmetry, so it could miss a gap that needs orbitals or charges to order, or atoms to pair.", "The remaining notes are on the crystal's structure and ground state.", "Without a U, r²SCAN can turn an insulating oxide or halide with moments into a metal.", "r²SCAN can give a metal moments that are too large, or that the real one lacks, and can choose the wrong order."], "caution": "The crystal's structure or ground state is in some doubt; see the notes after the results.", "values": {"band_gap_eV": 0.0, "gap_of_one_spin_eV": 3.48, "sizes_of_the_largest_moments_within_atomic_spheres_μB": {"Ag": 0.11}}, "structure": {"cell": {"a": 10.271, "c": 9.992}, "sites": [["Ag", "18f", 0.0287, 0.2406, 0.6363], ["I", "3a", 0, 0, 0], ["F", "18f", 0.0135, 0.229, 0.3939], ["F", "18f", 0.0573, 0.1802, 0.8844]], "relaxed_in": "r²SCAN", "starting_structure": "a calculated one from the Alexandria database"}, "ground_state": {"method": "r²SCAN", "program": "dft", "energy_above_hull_meV_per_atom": 67, "band_gap_eV": 0.0, "band_gap_with_spin_orbit_eV": 0.0, "magnetic_order": "ferromagnetic", "kind_of_order_is_decided_in_this_method": false}, "notes_on_the_results": {"notes": ["It is a half-metal in HSE06: the majority spin has a gap of 3.48 eV, with the Fermi level about 0.5 eV above the gap's lower edge.", "In r²SCAN it is a half-metal too.", "The remaining notes are on the crystal's structure and ground state.", "The magnetic order is undecided, since a rougher run with opposed spins, which are slight within the atomic spheres, ended near or below parallel spins and wasn't followed up.", "The ground state's Fermi level lies about 0.2 eV below a gap of about 1.8 eV, with 1 hole between them for every 19 atoms."]}, "run_times": {"this_property": ["HSE06 single point with band energies (19 atoms, 54 k-points, bands at 6 k-points, spin-polarised): 2.5 min on 16 vCPUs (Intel Xeon).", "PBEsol+U single point (19 atoms, 3×3×3 k-mesh, spin-polarised): 12 s on 4 vCPUs (Intel Xeon).", "HSE06 single point (19 atoms, 54 k-points, spin-polarised): 1.8 min on 16 vCPUs (Intel Xeon).", "Together these used 69 vCPU-minutes."]}}